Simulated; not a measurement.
{"series": "Loss of Cl from TaClₙ(NMe2)₅₋ₙ as a radical, in the gas", "what_changes": "the number of Cl ligands, n", "about": "These values are gathered from the members' own records, and the series may have further members that aren't given here. A pair of members is compared in the methods that have both. The methods disagree on it if two put it in opposite orders, each by more than any stated margin, and it's otherwise too close to tell if one is within that margin. Signs are counted likewise. A percentage is null where the mean size is within the margin. Agreement between methods doesn't show that they're right.", "quantities": [{"quantity": "the reaction's enthalpy at 298 K, in kJ/mol", "methods_and_checks": ["Single points, in Gaussian bases, on PBE0-D3(BJ) structures, with shared vibrational and spin–orbit terms. CCSD(T) is in a triple-zeta basis, with MP2's correction to quadruple zeta. A member may never have been made. The check that follows covers only the members that are marked as within it. On 30 measured transition metals' bond enthalpies (nearly all to F, Cl or methyl, and none of them to Zr or Hf), ωB97M-V is off by a mean of 18 kJ/mol (4.8%), and passes the marks that were set beforehand."], "members": [{"member": "TaCl(NMe2)4", "note": "It's within the check.", "ωB97M-V": 414.2, "PBE0-D3(BJ)": 415.3, "r²SCAN-D4": 432.7, "ωB97M(2)": 426.2}, {"member": "TaCl2(NMe2)3", "note": "It's within the check.", "ωB97M-V": 400.4, "PBE0-D3(BJ)": 400.0, "r²SCAN-D4": 415.2, "ωB97M(2)": 412.8, "CCSD(T)": 408.8}, {"member": "TaCl3(NMe2)2", "note": "It's within the check.", "ωB97M-V": 369.7, "PBE0-D3(BJ)": 371.6, "r²SCAN-D4": 382.7, "ωB97M(2)": 377.3, "CCSD(T)": 372.2}, {"member": "TaCl4(NMe2)", "note": "It's within the check.", "ωB97M-V": 359.4, "PBE0-D3(BJ)": 364.1, "r²SCAN-D4": 375.6, "ωB97M(2)": 368.4, "CCSD(T)": 362.4}, {"member": "TaCl5", "note": "It's within the check.", "ωB97M-V": 341.2, "PBE0-D3(BJ)": 352.0, "r²SCAN-D4": 364.2, "ωB97M(2)": 351.8, "CCSD(T)": 346.9}], "agreement": {"margin": 4.0, "all methods": {"on_each_member's_sign": {"agree": 5, "disagree": 0}, "on_each_pair's_order": {"agree": 10, "disagree": 0}}, "PBE0-D3(BJ) against ωB97M-V": {"on_each_member's_sign": {"agree": 5, "disagree": 0}, "on_each_pair's_order": {"agree": 10, "disagree": 0}, "mean_difference": 3.62, "mean_absolute_difference_as_percent_of_the_mean_size": 1.0, "mean_absolute_difference_in_changes_between_members_as_percent_of_their_mean_size": 13.9}, "r²SCAN-D4 against ωB97M-V": {"on_each_member's_sign": {"agree": 5, "disagree": 0}, "on_each_pair's_order": {"agree": 10, "disagree": 0}, "mean_difference": 17.1, "mean_absolute_difference_as_percent_of_the_mean_size": 4.5, "mean_absolute_difference_in_changes_between_members_as_percent_of_their_mean_size": 12.7}, "ωB97M(2) against ωB97M-V": {"on_each_member's_sign": {"agree": 5, "disagree": 0}, "on_each_pair's_order": {"agree": 10, "disagree": 0}, "mean_difference": 10.3, "mean_absolute_difference_as_percent_of_the_mean_size": 2.7, "mean_absolute_difference_in_changes_between_members_as_percent_of_their_mean_size": 6.7}, "CCSD(T) against ωB97M-V": {"on_each_member's_sign": {"agree": 4, "disagree": 0}, "on_each_pair's_order": {"agree": 6, "disagree": 0}, "mean_difference": 4.9, "mean_absolute_difference_as_percent_of_the_mean_size": 1.3, "mean_absolute_difference_in_changes_between_members_as_percent_of_their_mean_size": 10.9}}}, {"quantity": "the length of the bond that breaks, in Å", "methods_and_checks": ["Relaxed in PBE0-D3(BJ), in the DFT code. On 33 measured gas-phase bond lengths, PBE0-D3(BJ) is off by a mean of 0.009 Å (0.5%), and passes the marks that were set beforehand."], "members": [{"member": "TaCl(NMe2)4", "PBE0-D3(BJ)": 2.459}, {"member": "TaCl2(NMe2)3", "PBE0-D3(BJ)": 2.428}, {"member": "TaCl3(NMe2)2", "PBE0-D3(BJ)": 2.385}, {"member": "TaCl4(NMe2)", "PBE0-D3(BJ)": 2.329}, {"member": "TaCl5", "PBE0-D3(BJ)": 2.313}]}]}